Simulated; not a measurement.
{"formula": "Y2MgZrO", "space_group": "P4/mmm", "property": "electric field gradients and quadrupole couplings", "method": {"name": "r²SCAN", "program": "dft", "known_error": "In our tests on 74 crystals, 83 quadrupole couplings of various elements lay typically 10% from the measured ones, and within 25% four times in five, though small ones can be far off."}, "notes": ["The gradients are for atoms at rest. Vzz is the tensor's principal value of largest size. A coupling is the size of eQVzz/h, for the isotope's tabulated quadrupole moment Q (Stone, IAEA, INDC(NDS)-0833, 2021)."], "caution": "Some of these results are doubtful; see the notes after them.", "values": {"sites": {"Y": {"Vzz_1e21_V_per_m2": 3.48, "asymmetry": 0.56}, "Mg": {"Vzz_1e21_V_per_m2": -0.09, "asymmetry": 0.0, "Vzz_axis": "along c", "isotope": "25Mg", "quadrupole_coupling_size_MHz": 0.456, "highest_NQR_line_MHz": 0.137}, "Zr": {"Vzz_1e21_V_per_m2": -6.81, "asymmetry": 0.0, "isotope": "91Zr", "quadrupole_coupling_size_MHz": 29.0, "highest_NQR_line_MHz": 8.7}, "O": {"Vzz_1e21_V_per_m2": 0.05, "asymmetry": 0.0, "isotope": "17O", "quadrupole_coupling_size_MHz": 0.029, "highest_NQR_line_MHz": 0.009}}}, "structure": {"cell": {"a": 4.81, "c": 4.533}, "sites": [["Y", "2e", 0, 0.5, 0.5], ["Mg", "1a", 0, 0, 0], ["Zr", "1c", 0.5, 0.5, 0], ["O", "1d", 0.5, 0.5, 0.5]], "relaxed_in": "r²SCAN", "starting_structure": "a calculated one from the Alexandria database"}, "ground_state": {"method": "r²SCAN", "program": "dft", "energy_above_hull_meV_per_atom": 132, "magnetic_order": "none"}, "notes_on_the_results": {"notes": ["At Y, Zr and O, a coarser mesh of k-points may change the gradient by up to a quarter, or by 0.04 × 10²¹ V/m² where it is small."]}, "run_times": {"this_property": ["r²SCAN single point with electric field gradients, 2 runs (5 atoms): 15 s (3,744 k-points) and 18 s (1,764 k-points) on 4 vCPUs."]}}